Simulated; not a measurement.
{"formula": "Ni2IrZn6", "space_group": "P-3m1", "property": "orbital make-up of the electronic states", "method": {"name": "r²SCAN, with Löwdin's projections of the states", "program": "our DFT code", "known_error": "In our tests on 61 crystals, our DFT code and VASP agreed within 0.05 eV on a centre and 1 point on a share nine times in ten, but another choice of orbitals often changes a share by 10 to 60% of itself, and typically moves a centre by 0.1 eV, or by 0.3 for an early metal's d and 0.7 for a metal's p."}, "notes": ["Our DFT code projects the states on free atoms' orbitals, made orthogonal by Löwdin's method, and our own script averages over energy, so counts and shares are approximate.", "A shell's centre is the mean energy of the middle 80% of its filled states, over all its element's atoms, and its marks are the means around their 10% and 90% points. Its count includes its share of the bonds, so a formally empty shell has one too.", "In our tests against measurement (in arXiv:1505.05245 and arXiv:2007.11150), r²SCAN put the d states of Zn and Cd 1.6 to 3.2 eV too high.", "Energies are from the Fermi level, and states are counted down to −12 eV, or −17 for Zn 3d. A shell may have gaps between its marks, so its centre is a mean and needn't be a level. Weight in a distant band can pull a mark far out, and the centre too.", "Densities of states are of both spins, and are converged to about 5%, except beside narrow peaks and in dips. Those at the Fermi level are averaged over about 0.1 eV, so beside a steep edge they take in its tail.", "These states are calculated without spin–orbit coupling, which would split Ir 5d."], "caution": "Some of these results are doubtful; see the notes after them.", "values": {"filled_shells": {"Ni 3d": {"electrons_per_atom": 9.1, "centre_eV": -1.77, "lower_mark_eV": -3.3, "upper_mark_eV": -1.0}, "Ir 5d": {"electrons_per_atom": 8.6, "centre_eV": -2.73, "lower_mark_eV": -5.9, "upper_mark_eV": -1.0}, "Zn 3d": {"electrons_per_atom": 10.0, "centre_eV": -7.73, "lower_mark_eV": -8.5, "upper_mark_eV": -7.0}}, "states_at_the_fermi_level_per_eV_per_atom": 0.45, "mean_states_per_eV_per_atom_in_ranges_from_the_fermi_level": {"−1.5 to 0 eV": 0.82, "−0.3 to 0 eV": 0.37, "0 to 0.3 eV": 0.36, "0 to 1.5 eV": 0.29}, "shares_at_the_fermi_level_percent": {"Ni 3d": 37, "Ir 5d": 17, "Zn 3d": 2, "the rest": 45}, "states_at_the_fermi_level_per_eV_per_atom_of_its_element": {"Ni 3d": 0.74, "Ir 5d": 0.68, "Zn 3d": 0.011}}, "structure": {"cell": {"a": 4.151, "c": 7.739}, "sites": [["Ni", "2d", "1/3", "2/3", 0.2258], ["Ir", "1a", 0, 0, 0], ["Zn", "2c", 0, 0, 0.3241], ["Zn", "2d", "1/3", "2/3", 0.5549], ["Zn", "2d", "1/3", "2/3", 0.8899]], "relaxed_in": "r²SCAN", "starting_structure": "a calculated one from the Alexandria database"}, "ground_state": {"method": "r²SCAN", "program": "our DFT code", "energy_above_hull_meV_per_atom": 93, "magnetic_order": "none"}, "notes_on_the_results": {"notes": ["Within 1.5 eV of the Fermi level the density of states, per eV and atom and averaged over about 0.1 eV, is highest (1.89) at −1.40 eV. It stays above half of that from −2.03 to −0.98 eV, which reaches beyond those 1.5 eV. Within 1.5 eV of the Fermi level it is lowest (0.20) at +1.30 eV.", "The rest of the states lies in shells that aren't named, such as most elements' outer s, or in no orbital, as between the atoms. At the Fermi level it is so large that the named shells are a poor description. Most metals' empty p shells aren't projected on, so their neighbours' counts and shares take in part of that weight."]}, "run_times": {"this_property": ["Our DFT code, r²SCAN single point with density of states (9 atoms, 500 k-points, 2,916-point k-mesh for the density of states): 30 s on 16 vCPUs (Intel Xeon)."]}}